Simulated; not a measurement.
{"formula": "TaNbCTe2", "space_group": "P3m1", "property": "band gap", "method": {"name": "HSE06, without phonons or spin–orbit coupling, but for the values that name the coupling", "program": "dft", "known_error": "In our tests HSE06 closed several narrow gaps, of up to 0.3 eV, and an optical one of 0.75 eV. A zero can also be false where the real crystal has a lower symmetry."}, "notes": ["The calculation keeps the crystal's symmetry, so it could miss a gap that needs orbitals or charges to order, or atoms to pair."], "structure": {"cell": {"a": 3.419, "c": 9.775}, "sites": [["Ta", "1a", 0, 0, 0], ["Nb", "1b", "1/3", "2/3", 0.2261], ["C", "1c", "2/3", "1/3", 0.1091], ["Te", "1a", 0, 0, 0.4326], ["Te", "1b", "1/3", "2/3", 0.7943]], "relaxed_in": "r²SCAN+rVV10", "starting_structure": "a calculated one from the Open Quantum Materials Database"}, "values": {"band_gap_eV": 0.0, "band_gap_with_spin_orbit_eV": 0.0}, "ground_state": {"method": "r²SCAN+rVV10", "program": "dft", "energy_above_hull_meV_per_atom": 25, "band_gap_eV": 0.0, "band_gap_with_spin_orbit_eV": 0.0, "magnetic_order": "none"}, "notes_on_the_results": {"notes": ["The valence and conduction bands overlap, by at least 0.59 eV.", "When HSE06 is made self-consistent with spin–orbit coupling, any gap is still under 0.05 eV."]}, "run_times": {"this_property": ["HSE06 single point with band energies (5 atoms, 192 k-points, bands at 9 k-points): 24 s on 16 vCPUs (AMD EPYC).", "HSE06 single point (5 atoms, 192 k-points): 13 s on 16 vCPUs (AMD EPYC).", "HSE06+SOC single point with band energies (5 atoms, 192 k-points, bands at 4 k-points): 3.5 min on 16 vCPUs (AMD EPYC).", "Together these used 66 vCPU-minutes."]}}